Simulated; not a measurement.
{"formula": "Ni10Sn5P3", "space_group": "P-1", "property": "electric field gradients and quadrupole couplings", "method": {"name": "r²SCAN", "program": "our DFT code", "known_error": "In our tests on 74 crystals, 83 quadrupole couplings of various elements lay typically 10% from the measured ones, and within 25% four times in five, though small ones can be far off."}, "notes": ["The gradients are for atoms at rest. Vzz is the tensor's principal value of largest size. A coupling is the size of eQVzz/h, for the isotope's tabulated quadrupole moment Q (Stone, IAEA, INDC(NDS)-0833, 2021). A site's number counts its element's sites in the structure's order.", "Spin–orbit coupling is left out, which can move the gradients at and beside Sn. In our tests it moved some heavy elements' by next to nothing, and Bi's in Bi₂Se₃ by over half."], "caution": "Some of these results are doubtful; see the notes after them.", "values": {"sites": {"Ni1": {"Vzz_1e21_V_per_m2": -3.23, "asymmetry": 0.61, "Vzz_axis": "at 70° to its shortest bond (to P)", "isotope": "61Ni", "quadrupole_coupling_size_MHz": 12.6, "highest_NQR_line_MHz": 6.69}, "Ni2": {"Vzz_1e21_V_per_m2": 2.24, "asymmetry": 0.12, "Vzz_axis": "towards a neighbouring P", "isotope": "61Ni", "quadrupole_coupling_size_MHz": 8.79, "highest_NQR_line_MHz": 4.4}, "Ni3": {"Vzz_1e21_V_per_m2": 2.96, "asymmetry": 0.66, "Vzz_axis": "towards a neighbouring P", "isotope": "61Ni", "quadrupole_coupling_size_MHz": 11.6, "highest_NQR_line_MHz": 6.21}, "Ni4": {"Vzz_1e21_V_per_m2": -1.54, "asymmetry": 0.83, "Vzz_axis": "at 57° to its shortest bond (to P)", "isotope": "61Ni", "quadrupole_coupling_size_MHz": 6.03, "highest_NQR_line_MHz": 3.34}, "Ni5": {"Vzz_1e21_V_per_m2": -2.13, "asymmetry": 0.88, "Vzz_axis": "at 71° to its shortest bond (to P)", "isotope": "61Ni", "quadrupole_coupling_size_MHz": 8.33, "highest_NQR_line_MHz": 4.67}, "Ni6": {"Vzz_1e21_V_per_m2": -2.15, "asymmetry": 0.46, "Vzz_axis": "at 86° to its shortest bond (to P)", "isotope": "61Ni", "quadrupole_coupling_size_MHz": 8.42, "highest_NQR_line_MHz": 4.35}, "Ni7": {"Vzz_1e21_V_per_m2": -3.19, "asymmetry": 0.29, "Vzz_axis": "at 60° to its shortest bond (to P)", "isotope": "61Ni", "quadrupole_coupling_size_MHz": 12.5, "highest_NQR_line_MHz": 6.33}, "Ni8": {"Vzz_1e21_V_per_m2": -2.78, "asymmetry": 0.3, "Vzz_axis": "at 64° to its shortest bond (to P)", "isotope": "61Ni", "quadrupole_coupling_size_MHz": 10.9, "highest_NQR_line_MHz": 5.52}, "Ni9": {"Vzz_1e21_V_per_m2": 2.43, "asymmetry": 0.95, "Vzz_axis": "at 15° to its shortest bond (to P)", "isotope": "61Ni", "quadrupole_coupling_size_MHz": 9.51, "highest_NQR_line_MHz": 5.43}, "Ni10": {"Vzz_1e21_V_per_m2": -1.23, "asymmetry": 0.68, "Vzz_axis": "at 81° to its shortest bond (to P)", "isotope": "61Ni", "quadrupole_coupling_size_MHz": 4.83, "highest_NQR_line_MHz": 2.59}, "Ni11": {"Vzz_1e21_V_per_m2": -3.4, "asymmetry": 0.73, "Vzz_axis": "at 69° to its shortest bond (to P)", "isotope": "61Ni", "quadrupole_coupling_size_MHz": 13.3, "highest_NQR_line_MHz": 7.23}, "Sn1": {"Vzz_1e21_V_per_m2": -6.96, "asymmetry": 0.29}, "Sn2": {"Vzz_1e21_V_per_m2": -17.5, "asymmetry": 0.55}, "Sn3": {"Vzz_1e21_V_per_m2": 12.6, "asymmetry": 0.17}, "Sn4": {"Vzz_1e21_V_per_m2": 3.31, "asymmetry": 0.77}, "Sn5": {"Vzz_1e21_V_per_m2": -18.7, "asymmetry": 0.75}, "P1": {"Vzz_1e21_V_per_m2": -2.5, "asymmetry": 0.88}, "P2": {"Vzz_1e21_V_per_m2": -3.39, "asymmetry": 0.29}, "P3": {"Vzz_1e21_V_per_m2": 1.68, "asymmetry": 0.47}}}, "structure": {"cell": {"a": 6.385, "b": 8.289, "c": 10.238, "alpha": 73.54, "beta": 84.4, "gamma": 82.94}, "sites": [["Ni", "1a", 0, 0, 0], ["Ni", "1h", 0.5, 0.5, 0.5], ["Ni", "2i", 0.0569, 0.7039, 0.203], ["Ni", "2i", 0.0593, 0.4306, 0.1272], ["Ni", "2i", 0.1361, 0.8634, 0.3761], ["Ni", "2i", 0.1441, 0.3509, 0.5488], ["Ni", "2i", 0.2699, 0.2119, 0.9633], ["Ni", "2i", 0.2862, 0.7285, 0.7999], ["Ni", "2i", 0.3437, 0.3962, 0.3063], ["Ni", "2i", 0.3965, 0.6075, 0.0686], ["Ni", "2i", 0.4225, 0.082, 0.2938], ["Sn", "2i", 0.036, 0.1826, 0.3725], ["Sn", "2i", 0.2054, 0.0505, 0.7591], ["Sn", "2i", 0.2978, 0.4496, 0.742], ["Sn", "2i", 0.3506, 0.9125, 0.1306], ["Sn", "2i", 0.4673, 0.8178, 0.5022], ["P", "2i", 0.076, 0.7184, 0.9838], ["P", "2i", 0.1971, 0.5929, 0.3994], ["P", "2i", 0.3941, 0.3155, 0.1143]], "relaxed_in": "r²SCAN", "starting_structure": "a calculated one from the Materials Project"}, "ground_state": {"method": "r²SCAN", "program": "our DFT code", "energy_above_hull_meV_per_atom": 0, "magnetic_order": "none"}, "notes_on_the_results": {"notes": ["By Löwdin's projections, Ni1's d orbitals hold 8.92 electrons, and dxy + dx²−y² − (dxz + dyz)/2 − dz² is −0.04, with z along the axis of Vzz; Ni11's d orbitals hold 8.94 electrons, and dxy + dx²−y² − (dxz + dyz)/2 − dz² is −0.04, with z along the axis of Vzz; Ni7's d orbitals hold 8.91 electrons, and dxy + dx²−y² − (dxz + dyz)/2 − dz² is −0.05, with z along the axis of Vzz. These counts move charge from anions to cations, so they compare only between sites with like neighbours, and to about 0.03 electron. A positive imbalance makes Vzz more positive, but uneven p orbitals, which aren't counted, often outweigh it.", "The gradient at Ni1, Ni2, Ni3, Ni4, Ni5, Ni6, Ni7, Ni8, Ni9, Ni10 and Ni11 is less sure than the known error says. In our repeats of gradients over 0.3 × 10²¹ V/m² that passed our other checks, our DFT code's and VASP's sizes differed by over a quarter at 17 of 48 sites of Ni and 12 of 44 of Ir, against 4% of all others.", "At Sn1, Sn2, Sn3, Sn4, Sn5, P1, P2 and P3, a coarser mesh of k-points may change the gradient by up to a quarter, or by 0.04 × 10²¹ V/m² where it is small.", "Where the asymmetry is near 1, Vzz's sign and axis say little."]}, "run_times": {"this_property": ["Our DFT code, r²SCAN single point with electric field gradients, 2 runs (36 atoms): 1.7 min (120 k-points) and 2.7 min (224 k-points) on 16 vCPUs (AMD EPYC).", "Our DFT code, r²SCAN single point (36 atoms, 168 k-points): 4.0 min on 16 vCPUs (AMD EPYC).", "Together these used 2.2 vCPU-hours."]}}